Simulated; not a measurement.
{"formula": "Ba2AgZn3Al4", "space_group": "P-4m2", "property": "relaxed structure and formation energy", "method": {"name": "r²SCAN", "program": "dft", "known_error": "On alloys and other crystals with few anions or none in our tests, it missed measured formation enthalpies by 0.05 eV per atom and volumes by 1.5% on average. Its competing phases and elements may have used any of our builds. Put on one zero, their energies agreed within 0.13 meV per atom in nine of ten, but about one magnetic run in fifty ended in another state."}, "notes": ["A learned potential took the relaxation's first steps, and DFT finished it. No distortion of lower symmetry was looked for, except any that an order of spins or orbitals brings, so the crystal may be unstable against one.", "The hull is built from a list of measured and predicted phases of these elements, in the same method. Most of those were relaxed by a learned potential and then loosely by DFT, which in a few left the potential's cell as it was.", "In our tests the cohesive energies of 22 transition metals missed by 0.4 eV per atom on average, and a compound carries its elements' errors in proportion.", "The states at the Fermi level are averaged over about 0.1 eV.", "A label such as Zn1 counts that element's sites, in the structure's order.", "The formation energy is relative to bcc Ba, fcc Ag, hcp Zn and fcc Al.", "Our list of phases has no other structure of this formula, so none was compared."], "structure": {"cell": {"a": 4.535, "c": 11.092}, "sites": [["Ba", "2g", 0, 0.5, 0.2498], ["Ag", "1a", 0, 0, 0], ["Zn", "1b", 0.5, 0.5, 0], ["Zn", "2g", 0, 0.5, 0.629], ["Al", "1c", 0.5, 0.5, 0.5], ["Al", "1d", 0, 0, 0.5], ["Al", "2g", 0, 0.5, 0.8778]], "relaxed_in": "r²SCAN", "before_relaxation": {"source": "a calculated one from the Alexandria database", "space_group": "P-4m2", "cell": {"a": 4.632, "c": 10.835}, "sites": [["Ba", "2g", 0, 0.5, 0.2499], ["Ag", "1a", 0, 0, 0], ["Zn", "1b", 0.5, 0.5, 0], ["Zn", "2g", 0, 0.5, 0.6285], ["Al", "1c", 0.5, 0.5, 0.5], ["Al", "1d", 0, 0, 0.5], ["Al", "2g", 0, 0.5, 0.8788]]}}, "values": {"formation_energy_eV_per_atom": -0.238, "energy_above_hull_meV_per_atom": 52, "cohesive_energy_eV_per_atom": 2.81, "band_gap_eV": 0.0, "states_at_fermi_level_per_eV_per_atom": 0.48, "unenhanced_sommerfeld_coefficient_mJ_per_K2_per_mol_of_atoms": 1.13, "density_g_per_cm3": 5.0, "volume_Å3_per_atom": 22.81, "magnetic_order": "none", "dimensions_of_bonding": 3, "is_polar": false, "nearest_neighbours_Å": {"Ag–Al": 2.64, "Zn–Al": 2.64, "Ba–Zn": 3.48}, "neighbours": {"Ba": "6 Zn (4 at 3.48 and 2 at 3.58 Å), 8 Al (4 at 3.51 and 4 at 3.58 Å) and 2 Ag at 3.58 Å", "Ag": "4 Al at 2.64 Å, 4 Zn at 3.21 Å and 4 Ba at 3.58 Å", "Zn1": "4 Al at 2.64 Å, 4 Ag at 3.21 Å and 4 Ba at 3.58 Å [distorted cuboctahedron]", "Zn2": "5 Al (4 at 2.68 and 1 at 2.76 Å) and 4 Ba at 3.48 Å", "Al1 and Al2": "4 Zn at 2.68 Å, 4 Al at 3.21 Å and 4 Ba at 3.58 Å [distorted cuboctahedron]", "Al3": "2 Ag at 2.64 Å, 3 Zn (2 at 2.64 and 1 at 2.76 Å) and 4 Ba at 3.51 Å"}, "lowest_mixture_of_other_formulas": [{"formula": "BaZnAl3", "space_group": "I4mm", "share_of_atoms": 0.375, "formation_energy_eV_per_atom": -0.29, "structure_is_by_analogy": true}, {"formula": "Ba2Zn9Al", "space_group": "C2", "share_of_atoms": 0.3, "formation_energy_eV_per_atom": -0.272, "structure_is_from": "our own calculations"}, {"formula": "Ba2Ag5Al5", "space_group": "Amm2", "share_of_atoms": 0.24, "formation_energy_eV_per_atom": -0.306, "structure_is_from": "the Materials Project"}, {"formula": "Ba7Al10", "space_group": "R-3m", "share_of_atoms": 0.085, "formation_energy_eV_per_atom": -0.299, "structure_is_from": "the Materials Project"}], "energy_above_that_mixture_meV_per_atom": 52}, "notes_on_the_results": {"notes": ["No lower state came from starting with parallel spins."]}, "run_times": {"relaxation_and_ground_state": ["The learned potential PET-MAD, first guess at the structure, which DFT may not use (10 atoms): 13 s on 4 vCPUs (AMD EPYC).", "r²SCAN single point, 5 runs (10 atoms): from 13 s (144 k-points, light settings) to 25 s (384 k-points) on 4 vCPUs (AMD EPYC), summing to 97 s.", "r²SCAN relaxation (10 atoms, 192 k-points, 6 steps): 13 s on 16 vCPUs (AMD EPYC).", "r²SCAN single point with band energies (10 atoms, 196 k-points, bands at 121 k-points): 10 s on 16 vCPUs (AMD EPYC).", "Together these used 13 vCPU-minutes."]}}